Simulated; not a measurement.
{"formula": "Y5ZnIn4", "space_group": "P4/mmm", "property": "electric field gradients and quadrupole couplings", "method": {"name": "r²SCAN", "program": "dft", "known_error": "In our tests on 74 crystals, none a known magnet or with a U, 83 quadrupole couplings lay typically 10% from the measured ones, but small ones can be far off, and in four salts with nearly degenerate d orbitals Fe's Mössbauer splittings were mostly 1.6 to 3 times too large."}, "notes": ["The gradients are for atoms at rest. Vzz is the tensor's principal value of largest size. A coupling is the size of eQVzz/h, for the isotope's tabulated quadrupole moment Q (Stone, IAEA, INDC(NDS)-0833, 2021). A site's number counts its element's sites in the structure's order.", "Spin–orbit coupling is left out, which can move the gradients at and beside In. In our tests it moved some heavy elements' by next to nothing, and Bi's in Bi₂Se₃ by over half.", "The gradients are those of the magnetic state, whose order, uneven filling of the orbitals or slight distortion can give a site a gradient or an asymmetry that the structure's symmetry forbids. Where it makes a site's atoms differ, the largest is given. An NQR line leaves out the hyperfine field of that order, which would split it."], "caution": "Some of these results are doubtful; see the notes after them.", "values": {"sites": {"Y1": {"Vzz_1e21_V_per_m2": 0.42, "asymmetry": 0.0}, "Y2": {"Vzz_1e21_V_per_m2": 0.23, "asymmetry": 0.0}, "Y3": {"Vzz_1e21_V_per_m2": 1.36, "asymmetry": 0.0}, "Zn": {"Vzz_1e21_V_per_m2": 3.23, "asymmetry": 0.0, "isotope": "67Zn", "quadrupole_coupling_size_MHz": 9.54, "highest_NQR_line_MHz": 2.86}, "In1": {"Vzz_1e21_V_per_m2": -7.76, "asymmetry": 0.0, "Vzz_axis": "along c", "isotope": "115In", "quadrupole_coupling_size_MHz": 145, "highest_NQR_line_MHz": 24.1}, "In2": {"Vzz_1e21_V_per_m2": -6.79, "asymmetry": 0.0, "Vzz_axis": "along c", "isotope": "115In", "quadrupole_coupling_size_MHz": 127, "highest_NQR_line_MHz": 21.1}}}, "structure": {"cell": {"a": 3.595, "c": 19.86}, "sites": [["Y", "1a", 0, 0, 0], ["Y", "2g", 0, 0, 0.208], ["Y", "2g", 0, 0, 0.413], ["Zn", "1d", 0.5, 0.5, 0.5], ["In", "2h", 0.5, 0.5, 0.1044], ["In", "2h", 0.5, 0.5, 0.3121]], "relaxed_in": "r²SCAN", "starting_structure": "a calculated one from the Alexandria database"}, "ground_state": {"method": "r²SCAN", "program": "dft", "energy_above_hull_meV_per_atom": 24, "magnetic_order": "antiferromagnetic", "kind_of_order_is_decided_in_this_method": false}, "notes_on_the_results": {"notes": ["By Löwdin's projections, In1's p orbital along the axis of Vzz holds 0.87 electrons, and the two across it 0.75 each on average; In2's p orbital along the axis of Vzz holds 0.91 electrons, and the two across it 0.76 each on average. These counts move charge from anions to cations, so they compare only between sites with like neighbours, and to about 0.03 electron. In our tests an imbalance of under 0.2 electron followed the gradient poorly.", "At Y1, Y2, Y3 and Zn, a coarser mesh of k-points may change the gradient by up to a quarter, or by 0.04 × 10²¹ V/m² where it is small.", "The remaining notes are on the crystal's structure and ground state.", "The magnetic order is undecided, since the lowest states are too close to rank with confidence. DFT often gives a metal weak moments that the real one lacks, so this one's may not be real."]}, "run_times": {"this_property": ["r²SCAN single point with electric field gradients, 2 runs (20 atoms, spin-polarised): 55 s (196 k-points) and 77 s (392 k-points) on 16 vCPUs (AMD EPYC).", "r²SCAN single point (20 atoms, 196 k-points, spin-polarised): 90 s on 16 vCPUs (AMD EPYC).", "Together these used 59 vCPU-minutes."]}}